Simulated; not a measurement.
{"formula": "Zr4NbAu3", "space_group": "P4/mmm", "property": "electric field gradients and quadrupole couplings", "method": {"name": "r²SCAN", "program": "dft", "known_error": "These runs use the DFT code's usual PAW data, as the ground state did."}, "notes": ["The gradients are for atoms at rest. Vzz is the tensor's principal value of largest size. A coupling is the size of eQVzz/h, for the isotope's tabulated quadrupole moment Q (Stone, IAEA, INDC(NDS)-0833, 2021). A site's number counts its element's sites in the structure's order.", "Spin–orbit coupling is left out, which can move the gradients at and beside Au. In our tests it moved some heavy elements' by next to nothing, and Bi's in Bi₂Se₃ by over half.", "The gradients are those of the magnetic state, whose order, uneven filling of the orbitals or slight distortion can give a site a gradient or an asymmetry that the structure's symmetry forbids. Where it makes a site's atoms differ, the largest is given. An NQR line leaves out the hyperfine field of that order, which would split it.", "The remaining notes are on the crystal's structure and ground state.", "r²SCAN can give a metal moments that are too large, or that the real one lacks, and can choose the wrong order."], "caution": "Some of these results are doubtful; see the notes after them.", "structure": {"cell": {"a": 3.364, "c": 14.156}, "sites": [["Zr", "2g", 0, 0, 0.1209], ["Zr", "2g", 0, 0, 0.3735], ["Nb", "1c", 0.5, 0.5, 0], ["Au", "1d", 0.5, 0.5, 0.5], ["Au", "2h", 0.5, 0.5, 0.2433]], "relaxed_in": "r²SCAN", "starting_structure": "a calculated one from the Alexandria database"}, "values": {"sites": {"Zr1": {"Vzz_1e21_V_per_m2": 2.03, "asymmetry": 0.0, "isotope": "91Zr", "quadrupole_coupling_size_MHz": 8.62, "highest_NQR_line_MHz": 2.59}, "Zr2": {"Vzz_1e21_V_per_m2": 2.59, "asymmetry": 0.0, "isotope": "91Zr", "quadrupole_coupling_size_MHz": 11.0, "highest_NQR_line_MHz": 3.3}, "Nb": {"Vzz_1e21_V_per_m2": 10.2, "asymmetry": 0.0, "isotope": "93Nb", "quadrupole_coupling_size_MHz": 79.0, "highest_NQR_line_MHz": 13.2}, "Au1": {"Vzz_1e21_V_per_m2": -3.8, "asymmetry": 0.0, "Vzz_axis": "along c", "isotope": "197Au", "quadrupole_coupling_size_MHz": 50.3, "highest_NQR_line_MHz": 25.1}, "Au2": {"Vzz_1e21_V_per_m2": -13.9, "asymmetry": 0.0, "Vzz_axis": "along c", "isotope": "197Au", "quadrupole_coupling_size_MHz": 184, "highest_NQR_line_MHz": 92.1}}}, "ground_state": {"method": "r²SCAN", "program": "dft", "energy_above_hull_meV_per_atom": 77, "magnetic_order": "antiferromagnetic", "kind_of_order_is_decided_in_this_method": false}, "notes_on_the_results": {"notes": ["By Löwdin's projections in the DFT code, Au1's d orbitals hold 9.55 electrons, and dxy + dx²−y² − (dxz + dyz)/2 − dz² is +0.02, with z along the axis of Vzz; Au2's d orbitals hold 9.55 electrons, and dxy + dx²−y² − (dxz + dyz)/2 − dz² is +0.02, with z along the axis of Vzz. These counts move charge from anions to cations, so they compare only between sites with like neighbours, and to about 0.03 electron. A positive imbalance makes Vzz more positive, but uneven p orbitals, which aren't counted, often outweigh it.", "The gradient at Au1 and Au2 is less sure than the known error says. Those of linear gold(I) were 11 to 38% too small, and those of square-planar gold(III) up to 1.9 mm/s off, most of all where the measured one is near zero.", "At Zr1, Zr2 and Nb, a coarser mesh of k-points may change the gradient by up to a quarter, or by 0.04 × 10²¹ V/m² where it is small.", "The remaining notes are on the crystal's structure and ground state.", "The magnetic order is undecided, since the lowest states are too close to rank with confidence."]}, "run_times": {"this_property": ["r²SCAN single point with electric field gradients (8 atoms, 2,312 k-points, spin-polarised): 56 s on 16 vCPUs (Intel Xeon).", "r²SCAN single point with electric field gradients on a coarser k-mesh as a check (8 atoms, 1,176 k-points, spin-polarised): 4.8 min on 4 vCPUs (Intel Xeon).", "r²SCAN single point (8 atoms, 576 k-points, spin-polarised): 2.8 min on 4 vCPUs (Intel Xeon).", "Together these used 46 vCPU-minutes."]}}